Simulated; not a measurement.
{"formula": "La3Ag2", "space_group": "I4/mmm", "property": "relaxed structure and formation energy", "method": {"name": "r²SCAN", "program": "dft", "known_error": "On alloys and other crystals with few anions or none in our tests, it missed measured formation enthalpies by 0.05 eV per atom and volumes by 1.5% on average. Its competing phases and elements may have used any of our builds. Put on one zero, their energies agreed within 0.13 meV per atom in nine of ten, but about one magnetic run in fifty ended in another state."}, "notes": ["A learned potential took the relaxation's first steps, and DFT finished it. No distortion of lower symmetry was looked for, except any that an order of spins or orbitals brings, so the crystal may be unstable against one.", "The hull is built from a list of measured and predicted phases of these elements, in the same method. Most of those were relaxed by a learned potential and then loosely by DFT, which in a few left the potential's cell as it was.", "In our tests the cohesive energies of 22 transition metals missed by 0.4 eV per atom on average, and a compound carries its elements' errors in proportion.", "The states at the Fermi level are averaged over about 0.1 eV.", "A label such as La1 counts that element's sites, in the structure's order.", "The formation energy is relative to double hcp La and fcc Ag.", "r²SCAN can give a metal moments that are too large, or that the real one lacks, and can choose the wrong order."], "structure": {"cell": {"a": 3.835, "c": 20.441}, "sites": [["La", "2a", 0, 0, 0], ["La", "4e", 0, 0, 0.1836], ["Ag", "4e", 0, 0, 0.4058]], "relaxed_in": "r²SCAN", "before_relaxation": {"source": "a calculated one from the Alexandria database", "space_group": "I4/mmm", "cell": {"a": 3.828, "c": 20.322}, "sites": [["La", "2a", 0, 0, 0], ["La", "4e", 0, 0, 0.1863], ["Ag", "4e", 0, 0, 0.4045]]}}, "values": {"formation_energy_eV_per_atom": -0.209, "energy_above_hull_meV_per_atom": 7, "cohesive_energy_eV_per_atom": 3.72, "band_gap_eV": 0.0, "states_at_fermi_level_per_eV_per_atom": 0.95, "unenhanced_sommerfeld_coefficient_mJ_per_K2_per_mol_of_atoms": 2.23, "density_g_per_cm3": 6.99, "volume_Å3_per_atom": 30.06, "magnetic_order": "antiferromagnetic", "kind_of_order_is_decided_in_this_method": true, "net_moment_μB_per_formula_unit": 0.0, "dimensions_of_bonding": 3, "is_polar": false, "nearest_neighbours_Å": {"La–Ag": 3.27}, "neighbours": {"La1": "8 Ag at 3.33 Å and 6 La (2 at 3.75 and 4 at 3.83 Å)", "La2": "4 Ag at 3.27 Å and 9 La (1 at 3.75, 4 at 3.83 and 4 at 3.84 Å)", "Ag": "8 La (4 at 3.27 and 4 at 3.33 Å) [cube]"}, "shortest_distances_of_other_pairs_Å": {"Ag–Ag": 3.83}, "lowest_mixture_of_other_formulas": [{"formula": "La2Ag", "space_group": "Pnma", "share_of_atoms": 0.6, "formation_energy_eV_per_atom": -0.181, "structure_is_by_analogy": true}, {"formula": "LaAg", "space_group": "Pnma", "share_of_atoms": 0.4, "formation_energy_eV_per_atom": -0.268, "structure_is_by_analogy": true}], "energy_above_that_mixture_meV_per_atom": 7}, "notes_on_the_results": {"notes": ["Another structure of this formula, one from Alexandria in space group P4/mmm, lies 8 meV per atom above the crystal."]}, "run_times": {"relaxation_and_ground_state": ["The learned potential PET-MAD, first guess at the structure, which DFT may not use (5 atoms): 19 s on 4 vCPUs (AMD EPYC).", "r²SCAN single point, 12 runs: from 6 s (5 atoms, 243 k-points, light settings) to 99 s (10 atoms, 128 k-points, spin-polarised, light settings) on 4 vCPUs (AMD EPYC), summing to 7.1 min.", "r²SCAN single point, 3 runs (10 atoms, spin-polarised): from 19 s (392 k-points) to 37 s (196 k-points, light settings) on 16 vCPUs (AMD EPYC), summing to 79 s.", "r²SCAN relaxation (5 atoms, 256 k-points, spin-polarised, 5 steps): 39 s on 4 vCPUs (AMD EPYC).", "r²SCAN single point with band energies (10 atoms, 392 k-points, bands at 96 k-points, spin-polarised): 34 s on 16 vCPUs (AMD EPYC).", "Together these used 62 vCPU-minutes."]}}